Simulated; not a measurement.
{"formula": "CaNi6As4", "space_group": "P-6m2", "property": "plasma frequency and Fermi velocity", "method": {"name": "r²SCAN", "program": "The DFT code and BoltzTraP2 26.3.1", "known_error": "In our tests on 28 metals, its plasma frequencies missed the measured ones by 13% in the median and were mostly too high, most of all in the magnets Fe and FeSn, at 1.7 and 2.6 times the measured."}, "notes": ["BoltzTraP2 interpolated the bands from 140 irreducible k-points. The sums over the Fermi surface are at 300 K, without spin–orbit coupling. The plasma frequency is Drude's, unscreened. All electrons are taken to have one mean free path λ, which isn't calculated. Correlations that make electrons heavier are left out."], "structure": {"cell": {"a": 6.839, "c": 3.713}, "sites": [["Ca", "1a", 0, 0, 0], ["Ni", "3j", 0.5395, 0.4605, 0], ["Ni", "3k", 0.205, 0.795, 0.5], ["As", "1c", "1/3", "2/3", 0], ["As", "3k", 0.8137, 0.1863, 0.5]], "relaxed_in": "r²SCAN", "starting_structure": "a calculated one from the Alexandria database"}, "values": {"plasma_frequency_eV": 3.52, "rms_fermi_velocity_1e5_m_per_s": 3.58, "resistivity_times_mean_free_path_1e-16_ohm_m2": 14.8, "lowest_plasma_frequency_eV": 3.26, "highest_plasma_frequency_eV": 3.98, "resistivity_times_mean_free_path_along_best_axis_1e-16_ohm_m2": 11.7, "resistivity_times_mean_free_path_along_worst_axis_1e-16_ohm_m2": 17.1}, "ground_state": {"method": "r²SCAN", "program": "dft", "energy_above_hull_meV_per_atom": 61, "magnetic_order": "none"}, "notes_on_the_results": {"notes": ["The plasma frequency is 3.26 eV in the ab plane and 3.98 along c, with a root mean square of 3.52. On their own k-mesh, these sums have 0.51 states per eV and atom at the Fermi level.", "The resistivity times λ is 17.1 × 10⁻¹⁶ Ω m² in the ab plane and 11.7 along c, with a harmonic mean of 14.8."]}, "run_times": {"this_property": ["r²SCAN single point with band energies (11 atoms, 396 k-points, bands at 56 k-points): 31 s on 4 vCPUs (AMD EPYC).", "r²SCAN single point with band energies, 2 runs (11 atoms, 396 k-points): 19 s (bands at 140 k-points) and 23 s (bands at 320 k-points) on 16 vCPUs (AMD EPYC).", "BoltzTraP2, band interpolation and Boltzmann transport, 2 runs (11 atoms, 6 bands): 4 s (56 irreducible k-points) and 4 s (140 irreducible k-points) on 4 vCPUs (AMD EPYC).", "Together these used 14 vCPU-minutes."]}}